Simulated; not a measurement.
{"formula": "NiZn4", "space_group": "I4/m", "property": "surface energy and work function", "of": {"face": "(1 1 0)", "termination": "Zn, with Zn at 0.86 Å and Ni at 1.65 Å beneath it as cut"}, "method": {"name": "r²SCAN on a slab", "program": "dft", "known_error": "In our r²SCAN tests, work functions were 0.2 eV too low on average and up to 0.7 (37 faces of 16 crystals), and five elements' mean surface energies within 21% of measurement; compounds' are untested."}, "notes": ["The slab has no spin, so any moment that Ni would take up at the face is left out.", "The surface stress is rough: in our test on one face of a metal, it went from 0.8 to 1.9 N/m with the mesh and the thickness.", "The cut breaks 52.0 Zn–Zn (2.58 to 2.73 Å) and 13.0 Ni–Zn (2.65 Å) bonds per nm², for the two new faces together.", "The slab is bare and stoichiometric. A learned potential (PET-OMat) chose its cut and starting positions, from which r²SCAN relaxed it. A reconstruction may have been missed, and no other thickness was tried."], "values": {"surface_energy_J_per_m2": 1.28, "work_function_eV": 3.76, "tensile_surface_stress_averaged_over_directions_N_per_m": 0.1, "outer_atoms_move_out_from_slab_middle_A": {"Zn": -0.25}}, "structure": {"cell": {"a": 5.907, "c": 3.68}, "sites": [["Ni", "2a", 0, 0, 0], ["Zn", "8h", 0.2072, 0.3971, 0]], "relaxed_in": "r²SCAN", "starting_structure": "a calculated one from the Alexandria database", "slab": {"atoms": 20, "thickness_A": 16.7, "surface_cell": {"a": 3.68, "b": 4.56, "gamma": 66.2}}}, "ground_state": {"method": "r²SCAN", "program": "dft", "energy_above_hull_meV_per_atom": 49, "magnetic_order": "none"}, "run_times": {"this_property": ["The learned potential PET-OMat, first guess at the structure, which DFT may not use (5 atoms): 12 s on 4 vCPUs (AMD EPYC).", "The learned potential PET-OMat, screening and relaxations of candidate slabs, 3 runs (at most 112 atoms): from 30 s (1 face) to 1.9 min (15 faces) on 16 vCPUs (Intel Xeon), summing to 3.0 min.", "r²SCAN relaxation in a fixed cell, 3 runs (cell with vacuum): from 14 s (20 atoms, 100 k-points, 5 steps) to 52 s (25 atoms, 64 k-points, 4 steps) on 16 vCPUs, summing to 96 s.", "r²SCAN single point, 5 runs: from 60 s (5 atoms, 3,600 k-points) to 3.7 min (30 atoms, 96 k-points, cell with vacuum) on 4 vCPUs (Intel Xeon), summing to 9.5 min.", "r²SCAN single point (25 atoms, 144 k-points, cell with vacuum): 31 s on 16 vCPUs (AMD EPYC).", "Together these used 2.0 vCPU-hours.", "These runs were for 3 cuts of its faces together."]}}